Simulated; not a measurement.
{"series": "Loss of an alkene from OEt in B(OEt)Z2, in the gas", "what_changes": "the ligand Z, which stays", "about": "These values are gathered from the members' own records, and the series may have further members that aren't given here. A pair of members is compared in the methods that have both. The methods disagree on it if two put it in opposite orders, each by more than any stated margin, and it's otherwise too close to tell if one is within that margin. Signs are counted likewise. A percentage is null where the mean size is within the margin. Agreement between methods doesn't show that they're right.", "quantities": [{"quantity": "the reaction's enthalpy at 298 K, in kJ/mol", "methods_and_checks": ["Single points, in Gaussian bases, on PBE0-D3(BJ) structures, with shared vibrational and spin–orbit terms. CCSD(T) is in a triple-zeta basis, with MP2's correction to quadruple zeta. A member may never have been made. The check that follows covers only the members that are marked as within it. On 16 measured enthalpies of reductive elimination (of H2, CH4, SiH4 or a halogen, mostly from groups 13 and 14), ωB97M-V is off by a mean of 11 kJ/mol (3.7%), and passes the marks that were set beforehand."], "members": [{"member": "BH2(OEt) (Z = H)", "ωB97M-V": 64.0, "PBE0-D3(BJ)": 76.2, "r²SCAN-D4": 70.5, "ωB97M(2)": 65.6, "CCSD(T)": 59.0}, {"member": "BMe2(OEt) (Z = Me)", "ωB97M-V": 58.6, "PBE0-D3(BJ)": 69.7, "r²SCAN-D4": 64.3, "ωB97M(2)": 60.0, "CCSD(T)": 53.9}, {"member": "BCl2(OEt) (Z = Cl)", "ωB97M-V": 63.6, "PBE0-D3(BJ)": 75.0, "r²SCAN-D4": 68.9, "ωB97M(2)": 65.6, "CCSD(T)": 59.5}, {"member": "B(OEt)3 (Z = OEt, ethoxo)", "ωB97M-V": 58.8, "PBE0-D3(BJ)": 69.3, "r²SCAN-D4": 63.9, "ωB97M(2)": 59.8, "CCSD(T)": 53.8}], "agreement": {"margin": 4.0, "all methods": {"on_each_member's_sign": {"agree": 4, "disagree": 0}, "on_each_pair's_order": {"agree": 4, "disagree": 0, "too_close_to_tell": 2}}, "PBE0-D3(BJ) against ωB97M-V": {"on_each_member's_sign": {"agree": 4, "disagree": 0}, "on_each_pair's_order": {"agree": 4, "disagree": 0, "too_close_to_tell": 2}, "mean_difference": 11.3, "mean_absolute_difference_as_percent_of_the_mean_size": 18.4, "mean_absolute_difference_in_changes_between_members_as_percent_of_their_mean_size": null}, "r²SCAN-D4 against ωB97M-V": {"on_each_member's_sign": {"agree": 4, "disagree": 0}, "on_each_pair's_order": {"agree": 4, "disagree": 0, "too_close_to_tell": 2}, "mean_difference": 5.65, "mean_absolute_difference_as_percent_of_the_mean_size": 9.2, "mean_absolute_difference_in_changes_between_members_as_percent_of_their_mean_size": null}, "ωB97M(2) against ωB97M-V": {"on_each_member's_sign": {"agree": 4, "disagree": 0}, "on_each_pair's_order": {"agree": 4, "disagree": 0, "too_close_to_tell": 2}, "mean_difference": 1.5, "mean_absolute_difference_as_percent_of_the_mean_size": 2.4, "mean_absolute_difference_in_changes_between_members_as_percent_of_their_mean_size": null}, "CCSD(T) against ωB97M-V": {"on_each_member's_sign": {"agree": 4, "disagree": 0}, "on_each_pair's_order": {"agree": 4, "disagree": 0, "too_close_to_tell": 2}, "mean_difference": -4.7, "mean_absolute_difference_as_percent_of_the_mean_size": 7.7, "mean_absolute_difference_in_changes_between_members_as_percent_of_their_mean_size": null}}}, {"quantity": "the saddle point's enthalpy over the separate reactants at 298 K, in kJ/mol", "methods_and_checks": ["Single points, in Gaussian bases, on PBE0-D3(BJ) structures, with shared vibrational and spin–orbit terms. CCSD(T) is in a triple-zeta basis, with MP2's correction to quadruple zeta. A member may never have been made. The check that follows covers only the members that are marked as within it. A check on 9 measured activation energies (of β-hydride elimination from alkyls of B, Al and Ga, and of the decay of SiH4, Si2H6 and GeH4) missed its marks, as only 5 gave a saddle in PBE0. With ωB97M-V added for such saddles, 9 of the same cases give one, and ωB97M-V is off by a mean of 10 kJ/mol (6.3%), and most on Si2H6, whose saddle lies under its products. Its changes between like molecules are 83% off, and too few are clear for a verdict."], "members": [{"member": "BH2(OEt) (Z = H)", "ωB97M-V": 264.6, "PBE0-D3(BJ)": 258.9, "r²SCAN-D4": 240.1, "ωB97M(2)": 268.6, "CCSD(T)": 270.8}, {"member": "BMe2(OEt) (Z = Me)", "ωB97M-V": 267.9, "PBE0-D3(BJ)": 262.3, "r²SCAN-D4": 244.9, "ωB97M(2)": 269.8, "CCSD(T)": 271.1}, {"member": "BCl2(OEt) (Z = Cl)", "ωB97M-V": 249.6, "PBE0-D3(BJ)": 246.3, "r²SCAN-D4": 230.6, "ωB97M(2)": 253.0, "CCSD(T)": 256.1}, {"member": "B(OEt)3 (Z = OEt, ethoxo)", "ωB97M-V": 272.5, "PBE0-D3(BJ)": 268.1, "r²SCAN-D4": 252.5, "ωB97M(2)": 274.7, "CCSD(T)": 276.9}], "agreement": {"margin": 4.0, "all methods": {"on_each_member's_sign": {"agree": 4, "disagree": 0}, "on_each_pair's_order": {"agree": 5, "disagree": 0, "too_close_to_tell": 1}}, "PBE0-D3(BJ) against ωB97M-V": {"on_each_member's_sign": {"agree": 4, "disagree": 0}, "on_each_pair's_order": {"agree": 5, "disagree": 0, "too_close_to_tell": 1}, "mean_difference": -4.75, "mean_absolute_difference_as_percent_of_the_mean_size": 1.8, "mean_absolute_difference_in_changes_between_members_as_percent_of_their_mean_size": 11.7}, "r²SCAN-D4 against ωB97M-V": {"on_each_member's_sign": {"agree": 4, "disagree": 0}, "on_each_pair's_order": {"agree": 5, "disagree": 0, "too_close_to_tell": 1}, "mean_difference": -21.6, "mean_absolute_difference_as_percent_of_the_mean_size": 8.2, "mean_absolute_difference_in_changes_between_members_as_percent_of_their_mean_size": 27.1}, "ωB97M(2) against ωB97M-V": {"on_each_member's_sign": {"agree": 4, "disagree": 0}, "on_each_pair's_order": {"agree": 5, "disagree": 0, "too_close_to_tell": 1}, "mean_difference": 2.88, "mean_absolute_difference_as_percent_of_the_mean_size": 1.1, "mean_absolute_difference_in_changes_between_members_as_percent_of_their_mean_size": 10.4}, "CCSD(T) against ωB97M-V": {"on_each_member's_sign": {"agree": 4, "disagree": 0}, "on_each_pair's_order": {"agree": 5, "disagree": 0, "too_close_to_tell": 1}, "mean_difference": 5.08, "mean_absolute_difference_as_percent_of_the_mean_size": 1.9, "mean_absolute_difference_in_changes_between_members_as_percent_of_their_mean_size": 16.2}}}]}